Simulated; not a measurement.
{"formula": "MnVO3", "space_group": "Pnma", "property": "band gap and magnetic moments under pressure", "method": {"name": "r²SCAN+U (U = 1.7 eV on Mn and 1 eV on V), from cells of slightly less and more volume with the shape and atoms relaxed, at 0 K", "program": "dft", "known_error": "In our tests of r²SCAN on nine mostly stiff crystals without moments, the gap's dE/d ln V was on average 1.0 eV from the measured one and its dE/dP 7 meV per GPa, though a soft crystal's error per GPa can be many times that, and those tests say nothing of a magnet's slopes."}, "notes": ["The remaining notes are on the crystal's structure and ground state.", "A real form can lie above another if it is made at high pressure or temperature. DFT can also misrank two forms, as r²SCAN puts rutile above anatase, and hcp Co above bcc.", "In our tests on oxides, the gap in r²SCAN with a U missed measured ones by 0.5 eV on average, and was about as often too wide as too narrow.", "r²SCAN+U can choose the wrong magnetic order, or give one to a crystal that really has none."], "caution": "Some of these results are doubtful; see the notes after them.", "structure": {"cell": {"a": 5.212, "b": 7.501, "c": 5.118}, "sites": [["Mn", "4c", 0.0483, 0.25, 0.4932], ["V", "4a", 0, 0, 0], ["O", "4c", 0.4509, 0.25, 0.61], ["O", "8d", 0.2023, 0.5574, 0.6798]], "relaxed_in": "r²SCAN+U (U = 1.7 eV on Mn and 1 eV on V)", "starting_structure": "a calculated one from the Materials Project"}, "values": {"gap_slope_with_pressure_meV_per_GPa": null, "gap_slope_with_log_volume_eV": null, "least_direct_gap_slope_with_log_volume_eV": null, "log_moment_slope_with_log_volume": 0.23, "hydrostatic_bulk_modulus_GPa": 196}, "ground_state": {"method": "r²SCAN+U", "program": "dft", "energy_above_hull_meV_per_atom": 57, "band_gap_eV": 0.42, "magnetic_order": "antiferromagnetic"}, "notes_on_the_results": {"notes": ["With 2% less and more volume (steps of 0.02 in ln V), and the shape and atoms relaxed, in the same magnetic order, the pressure changes by +4.10 and −3.74 GPa, which is a bulk modulus of 196 GPa. Each 1% of volume changes a by 0.23%, b by 0.39% and c by 0.38%.", "The r²SCAN+U gap changes by −68 meV when squeezed and by +91 meV when stretched. Those make no single slope. The squeezed side alone gives a dE/d ln V of 3.41 eV and the stretched side 4.53, and neither counts as a result.", "The least direct gap changes by −58 meV when squeezed and by +87 meV when stretched. Those make no single slope. The squeezed side alone gives a dE/d ln V of 2.91 eV and the stretched side 4.35, and neither counts as a result.", "The integral of the spin density's size, which is 1.19 μB per atom, changes by −0.45% when squeezed and by +0.45% when stretched, so d ln m/d ln V is 0.23.", "The remaining notes are on the crystal's structure and ground state.", "Another structure of this formula, one from OQMD in space group P-1, lies 46 meV per atom below the crystal.", "In its magnetic order, a distortion shifts atoms by up to 0.07 Å, which is averaged out in the structure that is given."]}, "run_times": {"this_property": ["r²SCAN+U relaxation in a fixed cell, 6 runs (20 atoms, 200 k-points, spin-polarised): from 51 s (2 steps) to 2.8 min (6 steps) on 16 vCPUs (AMD EPYC), summing to 11 min.", "r²SCAN+U single point with band energies, 3 runs (20 atoms, 200 k-points, bands at 53 k-points, spin-polarised): 41 to 55 s each on 16 vCPUs (AMD EPYC), summing to 2.4 min.", "Together these used 3.7 vCPU-hours."]}}